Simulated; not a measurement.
{"formula": "LuH2", "space_group": "Fm-3m", "property": "the elastic constants, and the bulk, shear and Young's moduli, in a hybrid", "method": {"name": "small strains in a hybrid, starting from the crystal as relaxed in PBE0", "program": "dft", "run_in": "PBE0", "as_run": ["The DFT code strained the relaxed crystal in PBE0. Its stresses are corrected for a coarse k-mesh by runs of r²SCAN. r²SCAN has next to no gap there, so that correction is rough. With unscreened exchange a metal's shear constants may be further off."], "in_general": "The crystal is strained slightly along each independent direction, in the hybrid that relaxed it and its own magnetic order. Each cell's atoms are relaxed on a coarse k-mesh, and r²SCAN's change of stress on a fine one corrects for that, except in a magnetic or correlated insulator, or where a strain nearly closes r²SCAN's gap. The moduli are Hill's means at 0 K. The DFT code relaxes the crystal and each strained cell's atoms, and gives the stresses. Our own scripts combine them and fit the constants."}, "caution": "Some of these results are doubtful; see the notes after them.", "values": {"bulk_modulus_in_GPa": 94, "shear_modulus_in_GPa": 65, "Young's_modulus_in_GPa": 159}, "structure": {"cell": {"a": 5.025}, "sites": [["Lu", "4a", 0, 0, 0], ["H", "8c", 0.25, 0.25, 0.25]], "relaxed_in": "PBE0", "starting_structure": "a measured one from the Crystallography Open Database"}, "notes_on_the_results": {"notes": ["The DFT code strained the relaxed crystal in PBE0. Its stresses are corrected for a coarse k-mesh by runs of r²SCAN. r²SCAN has next to no gap there, so that correction is rough. With unscreened exchange a metal's shear constants may be further off.", "Elastic constants in GPa (atoms relaxed under strains of about 2%): C₁₁ = 156, C₁₂ = 63.1, C₄₄ = 82.0.", "A polycrystal, by Hill's mean: bulk modulus 94.1 GPa, shear modulus 65.3 GPa, Young's modulus 159 GPa, Poisson's ratio 0.22.", "With 1,000 k-points on the coarse mesh in place of 729, the bulk and shear moduli are 94.2 and 66.0 GPa, and single strains' stiffnesses move by up to 3%.", "Held at the hybrid's lattice and not its own, and with its atoms relaxed, r²SCAN gives a bulk modulus of 90.5 GPa and a shear modulus of 65.4 GPa."], "on_the_method": {"caveats": ["With 1,000 k-points on the coarse mesh in place of 729, the bulk and shear moduli are 94.2 and 66.0 GPa, and single strains' stiffnesses move by up to 3%."]}}, "run_times": {"this_calculation": ["r²SCAN relaxation in a fixed cell for the elastic constants (3 atoms, 21×21×21 k-mesh, 1 step): 8 s on 4 vCPUs (AMD EPYC).", "r²SCAN relaxation in a fixed cell for the elastic constants, 2 runs (3 atoms, 21×21×21 k-mesh, 3 steps): 11 to 26 s each on 16 vCPUs.", "PBE0 relaxation in a fixed cell for the elastic constants, 2 runs (3 atoms, 9×9×9 k-mesh, 3 steps): 58 to 73 s each on 16 vCPUs.", "r²SCAN single point for the elastic constants, 6 runs (3 atoms): from 2 s (9×9×9 k-mesh) to 27 s (21×21×21 k-mesh) on 4 vCPUs, summing to 63 s.", "PBE0 single point for the elastic constants, 2 runs (3 atoms, 10×10×10 k-mesh): 53 to 83 s each on 16 vCPUs (Intel Xeon).", "Together these used 86 vCPU-minutes."]}}